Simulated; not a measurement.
{"formula": "LiLaGeO4", "space_group": "Pbcn", "property": "band gap", "method": {"name": "HSE06, without phonons or spin–orbit coupling, but for the values that name the coupling", "program": "dft"}, "values": {"band_gap_eV": 6.22, "gap_type": "direct", "valence_top_at": "Γ", "conduction_bottom_at": "Γ", "least_direct_gap_eV": 6.22, "band_gap_with_spin_orbit_eV": 6.23}, "structure": {"cell": {"a": 5.139, "b": 12.263, "c": 5.471}, "sites": [["Li", "4c", 0, 0.2342, 0.25], ["La", "4c", 0, 0.8889, 0.25], ["Ge", "4c", 0, 0.6139, 0.25], ["O", "8d", 0.1737, 0.2979, 0.5473], ["O", "8d", 0.2474, 0.4543, 0.9085]], "relaxed_in": "r²SCAN", "starting_structure": "a guess, made by putting other elements into another crystal's structure, and relaxing or resizing it with learned potentials"}, "ground_state": {"method": "r²SCAN", "program": "dft", "energy_above_hull_meV_per_atom": 1, "band_gap_eV": 5.12, "magnetic_order": "none"}, "notes_on_the_results": {"notes": ["The gap with spin–orbit coupling is HSE06's, plus the 0.01 eV that the coupling adds to the gap in r²SCAN on this structure."], "on_the_method": {"known_error": "In our tests on 19 crystals other than halides to which it gave over 6 eV, HSE06 missed the measured gap, mostly an edge of absorption, by 0.65 eV on average, and was usually too narrow."}}, "run_times": {"this_property": ["HSE06 single point with band energies (28 atoms, 18 k-points, bands at 8 k-points): 63 s on 16 vCPUs (Intel Xeon).", "r²SCAN+SOC single point with band energies (28 atoms, 36 k-points, with a search for the band edges over many further k-points): 39 s on 16 vCPUs (Intel Xeon).", "Together these used 27 vCPU-minutes.", "Of these, the runs added for a study of the band edges with spin–orbit coupling (methods run: r²SCAN+SOC) used 10 vCPU-minutes.", "A calculation may also rest on runs that weren't added for it."]}}